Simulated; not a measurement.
{"fragment": "H", "formula": "H", "covered_by": "I*, 4 in the cell, or 3.7 a nm²", "face": "RuAl(100)", "about": "Part of a network of reactions for the thermal atomic layer deposition of RuAl on itself. The slab was cut from the crystal at rev-vdW-DF2's lattice (a = 2.993 Å), and is 8.8 Å thick, with its lowest 57% of atoms held and Al outermost. In rev-vdW-DF2 it had the lowest surface energy of 8 endings of 5 low-index faces that aren't polar, each in its smallest cell, at chemical potentials midway between those of the film's equilibria with its two neighbouring solids. In rev-vdW-DF2's tests of this slab with Cl, CO and an adatom, a finer k-mesh than the energies' moved an energy of adsorption by up to 0.02 eV (0.9%), a wider cell (where the site was the same) by 0.02 eV (0.9%), and more held layers by 0.02 eV (1.2%), where the percentages are of those energies' mean size.", "method": "Plane-wave PAW DFT in our DFT code. rev-vdW-DF2 made the structures and vibrations, from starts that learned potentials proposed, and r²SCAN+rVV10, optB88-vdW and RPBE are single points on those structures. optB88-vdW is close kin to rev-vdW-DF2, so their agreement shows little. RPBE has no dispersion, so it binds large fragments too weakly, to the slab and to each other. A star marks what is adsorbed. Energies are electronic, with no zero-point energy unless they say so. PET-MAD ran with D3 dispersion. The slab is Al48Ru36, with its lowest 48 atoms held, in a cell of 1.07 nm² by 25 Å, with a dipole correction. Its k-mesh is 2×2 shifted for structures and 3×3 for energies, which are extrapolated from a Gaussian smearing of 0.2 eV. Each energy had a search for lower electronic states. rev-vdW-DF2's also tested for a magnet, and the other methods have spin only where it found one. In a bond or a structure the slab's atoms are marked (s) and the layer's (l), and z is from the slab's highest atom under the layer alone. Atoms count as bonded within 1.22 times the sum of their covalent radii plus 0.1 Å, and hollows of different stacking aren't told apart. Wavenumbers are with the slab held still, so by the reduced mass the stretch of a bond to one of its atoms is too low, by up to about half where that atom is much the lighter. The layer is held still too, so the stretch of a heavy atom's bond to one of its light atoms can be several times too low. The layer's copies are spectators, and whatever the equation names is added to them. Every structure has that same count, which stay whole on the slab but are arranged anew, and its energy is taken against the layer alone, as its own search arranged it, which needn't be the lowest way. What is added can squeeze the spectators into the rest of a small cell, which can cost more than on a wide face at this coverage. Only a metal atom that is added, bare or in a complex, may bond to spectators, and not if one of its ligands is their like. Any other bond to one counts as another species, and so as another step. Whether such a layer would form, or last at a process's temperature, isn't tested here.", "the_layer_alone_in_rev-vdW-DF2": {"copies_by_their_bonds": {"I to 2 Al": 4}}, "known_errors": ["Against 9 binding energies of H, O and small molecules on Ru, Rh and Ir, derived from measurements, the mean absolute error was 0.33 eV (29% of the mean size) in rev-vdW-DF2, 0.49 (43%) in r²SCAN+rVV10, 0.33 (29%) in optB88-vdW and 0.29 (25%) in RPBE. In rev-vdW-DF2, all of them were too strong. RPBE's error is mostly that of NH₃ and two alkanes, which it binds too weakly or not at all. In rev-vdW-DF2, 7 differences between them of over 0.2 eV (0.61 on average) were 25% off, and 100% had the right sign. So rev-vdW-DF2 missed our pass mark (0.2 eV and 25%, with differences under 50% off and 85% right in sign). Trends between faces are barely tested. No measured case had a halogen, a precursor or a large ligand, or was on Mo or a compound.", "That check is of clean faces. Among spectators only two values were checked, water's binding among O on Ru and CO's barrier to burning among O on Rh (with 0.44 of a layer, against the measured 0.5), and the mean absolute error was 0.18 eV (20% of the mean size) in rev-vdW-DF2, 0.33 (37%) in r²SCAN+rVV10, 0.18 (21%) in optB88-vdW and 0.27 (30%) in RPBE. These are too few for a pass.", "A lower arrangement may exist. A fragment that is no step's reactant has seldom had such a start.", "Of 161 random states and tops on covered faces, a search twice as long from another seed found one lower by over 0.1 eV for 29 (18%), by 1.12 eV at most, and only a higher one for 25. It found one for 1 of the 2 that had none.", "In 14 random cases with no spin in the narrower cells, VASP's r²SCAN+rVV10 gave the saddles' heights over their two ends within 0.008 eV of this program's on average (1.0% of their mean size), and 0.04 eV at worst."], "search": "The learned potential PET-MAD relaxed 68 starts, and then 32 changes to the lowest. One more had DFT's state on the clean face, held while the spectators settled. Some were set aside, as it bonded to a spectator (8 starts). Another learned potential relaxed the lowest again. DFT relaxed 5 of the proposed structures.", "reaction": "0.5 H2(g) → H*", "its_energy_eV": {"covered": {"rev-vdW-DF2": -0.18, "r²SCAN+rVV10": -0.31, "optB88-vdW": -0.13, "RPBE": -0.04, "range": "0.27 eV, 164% of their mean size (0.18 eV without RPBE)", "signs": "agree"}, "clean": {"rev-vdW-DF2": -0.19, "r²SCAN+rVV10": -0.1, "optB88-vdW": -0.25, "RPBE": -0.16}}, "rise_from_the_clean_face_eV": {"rev-vdW-DF2": 0.01, "r²SCAN+rVV10": -0.21, "optB88-vdW": 0.12, "RPBE": 0.12, "range": "0.33 eV, 287% of their mean size (0.33 eV without RPBE)", "signs": "differ"}, "in_rev-vdW-DF2": {"bonded": "H to 1 Ru", "bonded_on_the_clean_face": "H to 1 Al", "bonds_to_the_slab_Å": {"H1–Ru(s)": [1.67]}, "bader_charge_e": -0.34, "work_function_eV": {"the_layer_alone": 4.81, "with_it": 4.77}, "wavenumbers_cm-1": "408 423 1716", "to_the_nearest_spectators_Å": ["H1–I(l) 3.79", "H1–I(l) 3.81", "H1–I(l) 3.81"], "structure_Å": "H1 0.00 0.00 0.50; Ru(s) 0.02 0.00 -1.17; I(l) -0.35 -3.24 2.44; I(l) -3.29 0.32 2.39; I(l) 2.86 1.59 2.44"}, "run_times": ["a search for a fragment's layers with the learned potential PET-MAD (96 atoms): 1,724 s on 16 vCPUs (AMD EPYC).", "anneals by molecular dynamics, and relaxations with a learned potential, and not DFT (88 atoms): 84 s on one shared H100.", "relaxations with a learned potential, and not DFT, 2 runs (88 to 89 atoms): 1 s each on one shared H100.", "rev-vdW-DF2 relaxation of a slab in our DFT code, 9 runs (88 to 89 atoms): 37 to 201 s each on 16 vCPUs (AMD EPYC, Intel Xeon).", "rev-vdW-DF2 single point on a slab in our DFT code, with a search for lower electronic states, 3 runs (88 to 89 atoms): 68 to 394 s each on 16 vCPUs (AMD EPYC, Intel Xeon).", "a search for a fragment's poses with the learned potential PET-MAD (85 atoms): 38 s on 16 vCPUs (AMD EPYC).", "a search for a fragment's poses among spectators with the learned potential PET-MAD (89 atoms): 135 s on 16 vCPUs (AMD EPYC).", "a search for spectators' places around a held fragment with the learned potential PET-MAD (89 atoms): 49 s on 16 vCPUs (AMD EPYC).", "r²SCAN+rVV10 single point on a slab in our DFT code, with a search for lower electronic states, 2 runs (88 to 89 atoms): 165 to 194 s each on 16 vCPUs (AMD EPYC, Intel Xeon).", "optB88-vdW single point on a slab in our DFT code, with a search for lower electronic states, 2 runs (88 to 89 atoms): 37 to 62 s each on 16 vCPUs (AMD EPYC).", "RPBE single point on a slab in our DFT code, with a search for lower electronic states, 2 runs (88 to 89 atoms): 34 to 42 s each on 16 vCPUs (AMD EPYC, Intel Xeon).", "rev-vdW-DF2 force constants of an adsorbate by finite differences in our DFT code (89 atoms): 120 s on 16 vCPUs (AMD EPYC)."]}